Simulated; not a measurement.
{"formula": "CsK2In3Cl6", "space_group": "C2/m", "property": "electric field gradients and quadrupole couplings", "method": {"name": "r²SCAN+rVV10", "program": "dft", "known_error": "In our tests on 74 crystals, 83 quadrupole couplings of various elements lay typically 10% from the measured ones, and within 25% four times in five, though small ones can be far off."}, "notes": ["The gradients are for atoms at rest. Vzz is the tensor's principal value of largest size. A coupling is the size of eQVzz/h, for the isotope's tabulated quadrupole moment Q (Stone, IAEA, INDC(NDS)-0833, 2021). A site's number counts its element's sites in the structure's order.", "Spin–orbit coupling is left out, which can move the gradients at and beside In. In our tests it moved some heavy elements' by next to nothing, and Bi's in Bi₂Se₃ by over half.", "The remaining notes are on the crystal's structure and ground state.", "The gap of a halide in r²SCAN+rVV10 is typically 25 to 35% too narrow, by our tests."], "structure": {"cell": {"a": 19.489, "b": 4.563, "c": 8.77, "beta": 94.07}, "sites": [["Cs", "2a", 0, 0, 0], ["K", "4i", 0.3255, 0, 0.6298], ["In", "2c", 0, 0, 0.5], ["In", "4i", 0.3368, 0, 0.1356], ["Cl", "4i", 0.1674, 0, 0.6222], ["Cl", "4i", 0.1958, 0, 0.1329], ["Cl", "4i", 0.4755, 0, 0.7246]], "relaxed_in": "r²SCAN+rVV10", "starting_structure": "a calculated one from the Alexandria database"}, "values": {"sites": {"Cs": {"Vzz_1e21_V_per_m2": 11.5, "asymmetry": 0.39, "isotope": "133Cs", "quadrupole_coupling_size_MHz": 0.954, "highest_NQR_line_MHz": 0.201}, "K": {"Vzz_1e21_V_per_m2": -1.13, "asymmetry": 0.24, "isotope": "39K", "quadrupole_coupling_size_MHz": 1.64, "highest_NQR_line_MHz": 0.829}, "In1": {"Vzz_1e21_V_per_m2": 5.03, "asymmetry": 0.39, "isotope": "115In", "quadrupole_coupling_size_MHz": 93.9, "highest_NQR_line_MHz": 15.5}, "In2": {"Vzz_1e21_V_per_m2": -8.92, "asymmetry": 0.01, "isotope": "115In", "quadrupole_coupling_size_MHz": 166, "highest_NQR_line_MHz": 27.7}, "Cl1": {"Vzz_1e21_V_per_m2": -2.02, "asymmetry": 0.48, "Vzz_axis": "along a (towards a neighbouring K)", "isotope": "35Cl", "quadrupole_coupling_size_MHz": 4.0, "highest_NQR_line_MHz": 2.07}, "Cl2": {"Vzz_1e21_V_per_m2": 3.93, "asymmetry": 0.17, "Vzz_axis": "towards a neighbouring In", "isotope": "35Cl", "quadrupole_coupling_size_MHz": 7.76, "highest_NQR_line_MHz": 3.9}, "Cl3": {"Vzz_1e21_V_per_m2": -1.08, "asymmetry": 0.44, "Vzz_axis": "towards a neighbouring K", "isotope": "35Cl", "quadrupole_coupling_size_MHz": 2.14, "highest_NQR_line_MHz": 1.1}}}, "ground_state": {"method": "r²SCAN+rVV10", "program": "dft", "energy_above_hull_meV_per_atom": 97, "magnetic_order": "none"}, "notes_on_the_results": {"notes": ["By Löwdin's projections, Cl1's p orbital along the axis of Vzz holds 1.89 electrons, and the two across it 1.86 each on average; Cl2's p orbital along the axis of Vzz holds 1.78 electrons, and the two across it 1.88 each on average; Cl3's p orbital along the axis of Vzz holds 1.88 electrons, and the two across it 1.82 each on average. These counts move charge from anions to cations, so they compare only between sites with like neighbours, and to about 0.03 electron. In our tests an imbalance of under 0.2 electron followed the gradient poorly."]}, "run_times": {"this_property": ["r²SCAN+rVV10 single point with electric field gradients (12 atoms, 120 k-points): 13 s on 16 vCPUs (Intel Xeon).", "r²SCAN+rVV10 single point (12 atoms, 120 k-points): 15 s on 16 vCPUs (Intel Xeon).", "Together these used 7.5 vCPU-minutes."]}}